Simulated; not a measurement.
{"formula": "Li2MgVF6", "space_group": "R3", "property": "refractive index and optical absorption", "method": {"name": "r²SCAN+U by independent particles, moved to HSE06's gap, without excitons, local fields, phonons or spin–orbit coupling", "program": "dft", "known_error": "We have no test on magnets, and in our tests on 54 other crystals with direct gaps over 1.2 eV, it missed the refractive index measured below the gap by 3% on average."}, "notes": ["In a magnet one shift for all transitions is crude, and those within an ion's own shell, which colour many such crystals, are missing.", "The onsets share the error of HSE06's gap. In our tests on 44 magnetic insulators of 3d metals, HSE06 missed the measured gap, mostly an edge of absorption, by 0.7 eV on average, and was usually too wide.", "The remaining notes are on the crystal's structure and ground state.", "In our tests on five chlorides and bromides, the gap in r²SCAN with a U was up to 1.5 eV too narrow. We have tested no fluoride, whose gap may be several eV too narrow.", "r²SCAN+U can choose the wrong magnetic order, or give one to a crystal that really has none."], "caution": "Some of these results are doubtful; see the notes after them.", "structure": {"cell": {"a": 5.085, "c": 13.894}, "sites": [["Li", "3a", 0, 0, 0], ["Li", "3a", 0, 0, 0.4975], ["Mg", "3a", 0, 0, 0.2062], ["V", "3a", 0, 0, 0.7052], ["F", "9b", 0.0048, 0.6995, 0.1142], ["F", "9b", 0.0183, 0.3431, 0.2776]], "relaxed_in": "r²SCAN+U (U = 1 eV on V)", "starting_structure": "a calculated one from the Alexandria database"}, "values": {"refractive_index_at_long_wavelengths": 1.44, "electronic_permittivity": 2.07, "refractive_index_at_589_nm": 1.45, "birefringence_at_long_wavelengths": 0.0, "birefringence_at_589_nm": 0.0, "abbe_number": 96, "onset_of_direct_absorption_at_1_per_μm_eV": 7.74, "onset_above_band_gap_eV": 3.42, "onset_of_direct_absorption_at_10_per_μm_eV": 9.95, "direct_absorption_at_589_nm_per_μm": 0, "efficiency_of_an_ideal_solar_cell_0.5_μm_thick_by_direct_absorption_percent": 0.0}, "ground_state": {"method": "r²SCAN+U", "program": "dft", "energy_above_hull_meV_per_atom": 20, "magnetic_order": "ferromagnetic", "kind_of_order_is_decided_in_this_method": false}, "notes_on_the_results": {"notes": ["Every transition is moved up by 1.01 eV, which makes the least direct gap 4.32 eV, as in HSE06. That is also its band gap.", "The transition across r²SCAN+U's least direct gap, at Γ, is forbidden or nearly so: its Kane energy 2|p|²/m is under 0.01 eV. No transition at that point up to 3.0 eV higher has a mean Kane energy of 1 eV.", "Direct absorption that is under 1 per μm, but can still matter in a thick piece, begins at the least direct gap of 4.32 eV.", "Some polarisation reaches 1 per μm at 5.29 eV, but from 5.31 to 7.34 eV none does, and only at 7.83 eV do they all. By axis, it is first reached at 7.83 eV across c and 5.29 eV along c. In between, the strongest absorption falls back to 0.04 per μm, at 5.47 eV.", "A weaker band lies below the main absorption, and the onset at 1 per μm may be either's.", "The remaining notes are on the crystal's structure and ground state.", "The magnetic order is undecided, since the lowest states are too close to rank with confidence.", "The gap depends on the order: in r²SCAN+U and on the same k-points, another state, with opposed spins and no net moment, has a gap that is 0.18 eV wider."]}, "run_times": {"this_property": ["HSE06 single point with band energies (10 atoms, 4×4×4 k-mesh, bands at 1 k-point, spin-polarised): 28 s on 16 vCPUs (Intel Xeon).", "r²SCAN+U single point with independent-particle optics (10 atoms, 8×8×8 k-mesh, 68 bands, k·p interpolation between the k-points, spin-polarised): 31 s on 16 vCPUs (Intel Xeon).", "r²SCAN+U single point with independent-particle optics (10 atoms, 8×8×8 k-mesh, 1 k-point for the optics, 20 empty bands, spin-polarised): 45 s on 16 vCPUs (Intel Xeon).", "Together these used 28 vCPU-minutes."]}}